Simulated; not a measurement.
{"formula": "LiEuAsS3", "space_group": "P2_1/c", "property": "plasma frequency and Fermi velocity", "method": {"name": "r²SCAN", "program": "The DFT code and BoltzTraP2 26.3.1", "known_error": "In our tests on 28 metals, its plasma frequencies missed the measured ones by 13% in the median and were mostly too high, most of all in the magnets Fe and FeSn, at 1.7 and 2.6 times the measured."}, "notes": ["BoltzTraP2 interpolated the bands from 327 irreducible k-points. The sums over the Fermi surface are at 300 K, without spin–orbit coupling. The plasma frequency is Drude's, unscreened. All electrons are taken to have one mean free path λ, which isn't calculated. Correlations that make electrons heavier are left out.", "r²SCAN puts europium's filled 4f states too high, so the real crystal may be a semiconductor, with no Fermi surface.", "These are the figures of the magnetic order that is given, and can change much with that order.", "The remaining notes are on the crystal's structure and ground state.", "r²SCAN can make the volume of a compound of divalent Eu 5% too small.", "r²SCAN can choose the wrong magnetic order in a metal."], "caution": "Some of these results are doubtful; see the notes after them.", "values": {"plasma_frequency_eV": 0.46, "rms_fermi_velocity_1e5_m_per_s": 1.21, "resistivity_times_mean_free_path_1e-16_ohm_m2": 468, "lowest_plasma_frequency_eV": 0.29, "highest_plasma_frequency_eV": 0.65, "resistivity_times_mean_free_path_along_best_axis_1e-16_ohm_m2": 269, "resistivity_times_mean_free_path_along_worst_axis_1e-16_ohm_m2": 899, "spin_polarisation_of_current_percent": -11}, "structure": {"cell": {"a": 5.705, "b": 13.14, "c": 7.166, "beta": 104.78}, "sites": [["Li", "4e", 0.2113, 0.2069, 0.4304], ["Eu", "4e", 0.1718, 0.5803, 0.7657], ["As", "4e", 0.3766, 0.5966, 0.3346], ["S", "4e", 0.2149, 0.1275, 0.116], ["S", "4e", 0.2428, 0.7148, 0.106], ["S", "4e", 0.3019, 0.045, 0.6433]], "relaxed_in": "r²SCAN", "starting_structure": "a measured one from the Crystallography Open Database"}, "ground_state": {"method": "r²SCAN", "program": "dft", "energy_above_hull_meV_per_atom": 25, "magnetic_order": "ferromagnetic", "kind_of_order_is_decided_in_this_method": false}, "notes_on_the_results": {"notes": ["The plasma frequency is 0.65 eV at 7° from the normal to the bc plane, 0.37 along b and 0.29 at 7° from c, with a root mean square of 0.46.", "The resistivity times λ is 269 × 10⁻¹⁶ Ω m² at 5° from the normal to the bc plane, 633 along b and 899 at 5° from c, with a harmonic mean of 468.", "The mean plasma frequency is 0.31 eV for the majority spin and 0.34 eV for the minority spin, which add in squares. In these sums the two spins have 0.10 and 0.01 states per eV and atom, with root-mean-square velocities of 0.87 and 2.58 × 10⁵ m/s. With one relaxation time, the current's spin polarisation is 11%, in favour of the minority spin.", "In this method it has few carriers, whose number rests on a slight overlap of the bands, so these figures are only rough.", "The remaining notes are on the crystal's structure and ground state.", "The magnetic order is undecided, since the lowest states are too close to rank with confidence.", "r²SCAN puts europium's filled 4f states too high, which often closes a gap, and then makes its magnetic order unreliable. In that functional the crystal's electrons nearly fill whole bands, so the real one may well be a semiconductor."]}, "run_times": {"this_property": ["r²SCAN single point with band energies, 5 runs (24 atoms, 192 k-points, spin-polarised): from 93 s (bands at 52 k-points) to 2.9 min (bands at 320 k-points) on 16 vCPUs (AMD EPYC), summing to 12 min.", "BoltzTraP2, band interpolation and Boltzmann transport, 3 runs (24 atoms, 35 bands): from 6 s (52 irreducible k-points) to 11 s (327 irreducible k-points) on 4 vCPUs (AMD EPYC), summing to 23 s.", "Together these used 3.2 vCPU-hours."]}}